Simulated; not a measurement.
{"what": "The least recoil energy that knocks MoF off a surface, as in sputtering and in the ion step of plasma atomic layer etching", "surface": "bare Mo(110), then modified (added F: 6 in the cell, or 7.2 per nm²)", "kick": "It's given to the group MoF, led by its Mo, with ligands that it shared with its neighbours, along the outward normal. All its atoms get the same velocity, whereas a real collision usually hits one. Of a recoil of the Mo alone, only 83% would be the motion of the group as a whole, so its threshold could be quite different.", "series": "Other records change the material, its ending, the modifier, its coverage, the kicked atoms or the angle.", "method": "Born–Oppenheimer molecular dynamics in plane-wave PAW DFT, with r²SCAN in VASP, a cutoff of 400 eV and no dipole correction. It has a shifted 2×2 mesh, Gaussian smearing of 0.2 eV, whose free energy it follows, and the PAW files F and Mo.", "search": "The kicked atoms are given one common velocity, and the rest start still, at 0 K. Velocity Verlet moves them on VASP's forces, with no thermostat and a time step that keeps each move under about 0.1 Å. As bonds stretch, the electrons are solved again from spin-polarised starts, and a lower state is taken. A trial near the threshold then goes back to about where that state became the lower. The energy that it still gains is added to the outward motion of the kicked atoms and their ligands. A trial ends once the leading atom has turned back, or has come clear, with whatever it carries, by 2.5 Å more than the covalent radii's sum and at least 4 Å, or by 0.8 Å less once it's over the whole slab and pulled by under 0.2 eV/Å. One that does neither in 1.6 ps or 700 steps, or that nears the slab's next image, counts as not leaving. One that is clear counts as leaving if it has energy to spare. That is its kinetic energy along the normal, less the binding that remains and the numerical drift of the total energy, of which a hot molecule, or one with atoms that weren't kicked, is charged only its rise's share. The binding comes from the slab and the fragment calculated apart, each neutral and as it stands. Kicks are tried until one that takes it off and one that doesn't lie within 6%. That assumes that a stronger kick never does less, which can fail where the atom runs into others or can take them with it. Where that seemed likely, a weaker kick was tried too.", "limits": "This is one site and one direction, and counts only the first flight. What leaves is taken to be neutral, and the electrons stay in their lowest state that was found. Their total spin is free to change, which a real flight may be too quick for, and would then cost more. There are no vibrations, which would spread the threshold, and no spin–orbit coupling, which would lower it for a heavy open-shell atom. It isn't the ion energy at which sputtering begins, since an ion passes on only part of its energy, and that has to be turned outwards.", "check_against_measurements": "Three thresholds in r²SCAN were checked against electron-beam damage. A threshold's largest part is the energy to free an atom, which was checked by 24 elements' cohesive energies, without zero-point or spin–orbit terms. In r²SCAN those are a mean of 0.36 eV (6%) off, and the differences between elements 0.51 eV (25%), of which 94% have the right sign. The three thresholds meet the marks that were set beforehand, but those differences miss theirs, of 20%, so a comparison between elemental solids is rough. Mo's own cohesive energy is 5.70 eV, 16.5% under the measured one (Kittel, 2005). Its bonds to other elements weren't checked.", "slab": "Mo₆₀F₆, over 84 Å². The slab was cut from the bulk crystal, with 5 atomic layers. The lowest 2 are held at the bulk's places. The modified layer is the lowest, in r²SCAN+rVV10 in our DFT code, of those that learned potentials proposed after 10,525 trial structures. A plasma leaves a layer that is less ordered, and often thicker. Its lattice is r²SCAN+rVV10's, from our DFT code. Its free atoms were relaxed in r²SCAN in VASP, to a largest force of 0.02 eV/Å.", "threshold_in_r²SCAN": {"eV": 8.97, "between_eV": [8.726, 9.206], "found": "as the middle of those two kicks, to within 2.7%", "the_Mo_leaves_just_above_it_as": "MoF", "ratio_to_the_frozen_removal_energy": 1.04}, "the_kicked_atoms": {"about": "In r²SCAN, before the kick. Bonds are judged by distance, up to 1.25 times the covalent radii's sum, but none is counted between a compound's cations, and only one for an H on a non-metal. Bader's charges scatter by about 0.1 e between like atoms.", "kicked_mass_Da": 114.9, "depth_of_the_Mo_under_the_highest_atom_Å": 1.4, "bonds_to_the_rest_Å": {"Mo–Mo": [2.48, 2.49, 2.71, 2.73, 2.97, 2.98, 3.01, 3.14, 3.14, 3.27], "Mo–F": [2.35], "F–Mo": [2.11, 2.35]}, "bonds_within_the_group_Å": {"Mo–F": [2.34]}, "in_the_way": "Going straight, a kicked Mo would pass 1.89 Å from F 62. They're 2.35 Å apart at rest, and their covalent radii sum to 2.11. So it probably has to squeeze past, and the threshold may not be a measure of its bonds alone.", "Bader_charges_e": {"the_kicked_Mo": 0.35, "the_whole_group": -0.37, "mean_of_the_atoms_that_hold_it": {"F": -0.72, "Mo": 0.18}}}, "frozen_removal_energy": {"about": "The energy to take the kicked atoms far away with every atom frozen, theirs and the slab's, as single points on the r²SCAN structure. The slab and the free atoms are each neutral, and each the lowest that a few starting spins led to. The other methods start from r²SCAN's electronic states, and only rVV10 has long-range dispersion. Nothing relaxes, so it's more than a desorption energy.", "eV": {"r²SCAN": 8.63, "r²SCAN+rVV10": 9.1, "PBEsol": 10.03, "RPBE": 7.61}, "the_methods": "agree that it costs energy", "spread_eV": 2.42, "spread_%_of_r²SCAN's": 28.1, "moments_in_r²SCAN_μB": {"free MoF": 5, "the slab that is left": 0.0}}, "trials_in_r²SCAN": [{"kick_eV": 8.726, "outcome": "the Mo turned back", "after_fs": 375, "steps_calculated": 123, "highest_rise_of_the_group's_centre_Å": 3.91, "gained_by_changes_of_spin_state_eV": 0.02, "drift_of_the_total_energy_%_of_the_kick": 0.1}, {"kick_eV": 9.206, "outcome": "MoF leaves", "after_fs": 303, "steps_calculated": 102, "highest_rise_of_the_group's_centre_Å": 4.66, "kinetic_energy_along_the_normal_eV": 0.21, "binding_that_remains_eV": 0.13, "spare_eV": 0.07, "gained_by_changes_of_spin_state_eV": 0.02, "drift_of_the_total_energy_%_of_the_kick": 0.3}, {"kick_eV": 9.712, "outcome": "MoF leaves", "after_fs": 236, "steps_calculated": 82, "highest_rise_of_the_group's_centre_Å": 4.66, "kinetic_energy_along_the_normal_eV": 0.71, "binding_that_remains_eV": 0.14, "spare_eV": 0.54, "gained_by_changes_of_spin_state_eV": 0.03, "drift_of_the_total_energy_%_of_the_kick": 0.4}, {"kick_eV": 12.38, "outcome": "MoF leaves", "after_fs": 152, "steps_calculated": 65, "highest_rise_of_the_group's_centre_Å": 4.67, "kinetic_energy_along_the_normal_eV": 3.41, "binding_that_remains_eV": 0.16, "spare_eV": 3.23, "gained_by_changes_of_spin_state_eV": 0.01, "drift_of_the_total_energy_%_of_the_kick": 0.2}], "the_slowest_flight_that_left": {"about": "In r²SCAN, after the kick of 9.206 eV. The rise, the kinetic energy and the pull are along the normal, for the centre of mass of the kicked atoms with any ligands that hung on them, less any that have broken away. Their moment is that within the PAW spheres, which hold only part of it.", "columns": ["fs", "rise_Å", "kinetic_energy_eV", "the_cell's_potential_energy_eV", "pull_back_eV_per_Å", "moment_μB"], "rows": [[14.59, 0.55, 7.62, 1.5, 4.63, 0.0], [30.01, 1.06, 5.44, 3.04, 3.43, 2.13], [47.19, 1.55, 4.17, 4.21, 2.13, 2.94], [65.82, 2.01, 3.17, 5.13, 2.25, 3.48], [90.7, 2.52, 2.06, 6.4, 1.91, 3.78], [120.12, 3.01, 1.3, 6.93, 1.29, 3.67], [158.82, 3.51, 0.77, 7.24, 0.8, 3.87], [211.13, 4.02, 0.42, 7.64, 0.52, 3.98], [279.78, 4.52, 0.24, 7.52, 0.24, 3.94]], "hardest_pull_eV_per_Å": 4.85, "at_a_rise_of_Å": 0.81, "as_MoF_comes_clear": {"angle_from_the_normal_deg": 42, "kinetic_energy_of_its_sideways_motion_eV": 0.17, "kinetic_energy_of_its_rotation_and_vibration_eV": 0.54, "kinetic_energy_of_the_slab_eV": 0.6, "largest_move_of_an_atom_of_the_slab_Å": 0.54}}, "tests_of_the_method": {"The frozen removal energy in r²SCAN on a shifted 4×4 mesh": {"eV": 8.69, "difference_eV": 0.06, "difference_%": 0.7}}, "structure": {"about": "In Å, with atoms counted from 0.", "cell": [[10.428, 0.0, 0.0], [-3.792, 8.044, 0.0], [0.0, 0.0, 24.3]], "symbols": ["Mo", "Mo", "Mo", "Mo", "Mo", "Mo", "Mo", "Mo", "Mo", "Mo", "Mo", "Mo", "Mo", "Mo", "Mo", "Mo", "Mo", "Mo", "Mo", "Mo", "Mo", "Mo", "Mo", "Mo", "Mo", "Mo", "Mo", "Mo", "Mo", "Mo", "Mo", "Mo", "Mo", "Mo", "Mo", "Mo", "Mo", "Mo", "Mo", "Mo", "Mo", "Mo", "Mo", "Mo", "Mo", "Mo", "Mo", "Mo", "Mo", "Mo", "Mo", "Mo", "Mo", "Mo", "Mo", "Mo", "Mo", "Mo", "Mo", "Mo", "F", "F", "F", "F", "F", "F"], "positions": [[-0.474, 4.692, 2.0], [0.0, 7.373, 2.0], [1.422, 0.67, 2.0], [1.896, 3.352, 2.0], [2.37, 6.033, 2.0], [4.266, 2.011, 2.0], [4.74, 4.692, 2.0], [5.214, 7.373, 2.0], [6.636, 0.67, 2.0], [7.11, 3.352, 2.0], [-2.844, 6.033, 2.0], [-0.948, 2.011, 2.0], [0.948, 5.362, 4.223], [5.214, 0.0, 4.223], [2.844, 1.341, 4.223], [3.318, 4.022, 4.223], [3.792, 6.703, 4.223], [5.688, 2.681, 4.223], [6.162, 5.362, 4.223], [0.0, 0.0, 4.223], [8.058, 1.341, 4.223], [-1.896, 4.022, 4.223], [-1.422, 6.703, 4.223], [0.474, 2.681, 4.223], [2.369, 6.04, 6.449], [6.639, 0.662, 6.441], [4.265, 2.018, 6.449], [4.743, 4.684, 6.441], [5.213, 7.381, 6.449], [7.108, 3.359, 6.449], [-2.84, 6.024, 6.441], [1.421, 0.678, 6.449], [-0.944, 2.002, 6.441], [-0.475, 4.7, 6.449], [0.004, 7.365, 6.441], [1.9, 3.343, 6.441], [3.805, 6.677, 8.68], [8.051, 1.344, 8.682], [5.701, 2.655, 8.68], [6.155, 5.366, 8.681], [0.013, -0.026, 8.68], [-1.883, 3.996, 8.68], [-1.428, 6.707, 8.681], [2.857, 1.315, 8.68], [0.468, 2.685, 8.682], [0.961, 5.337, 8.68], [5.208, 0.004, 8.682], [3.312, 4.026, 8.681], [5.176, 7.457, 10.812], [-0.849, 1.824, 10.892], [7.072, 3.435, 10.812], [-2.744, 5.846, 10.892], [1.385, 0.754, 10.812], [-0.511, 4.776, 10.812], [0.099, 7.187, 10.892], [4.228, 2.095, 10.812], [1.995, 3.165, 10.892], [2.332, 6.117, 10.812], [6.735, 0.484, 10.892], [4.839, 4.506, 10.892], [0.126, 3.418, 12.294], [5.813, 6.099, 12.294], [7.71, 2.078, 12.294], [2.97, 4.759, 12.294], [-1.77, 7.44, 12.294], [4.866, 0.737, 12.294]], "held_atoms": [0, 1, 2, 3, 4, 5, 6, 7, 8, 9, 10, 11, 12, 13, 14, 15, 16, 17, 18, 19, 20, 21, 22, 23], "kicked_atoms": [49, 60], "direction_of_the_kick": [0, 0, 1], "moves_of_over_0.2_Å_by_the_end_of_the_trial_at_9.206_eV": {"Mo 48": [-0.17, -0.18, -0.14], "Mo 49": [1.47, 0.93, 4.74], "F 60": [-1.0, -1.57, 4.25], "F 62": [-0.21, -0.16, 0.11], "F 63": [-0.3, -0.04, 0.18], "F 64": [-0.53, 0.08, 0.0], "F 65": [-0.28, -0.04, 0.11]}}, "run_times": ["r²SCAN relaxation in VASP (66 atoms): 931 s on 32 vCPUs (Intel Xeon).", "single point in VASP (r²SCAN), 7 runs (64 to 66 atoms): 245 to 1,163 s each on 32 vCPUs (AMD EPYC, Intel Xeon).", "single points of a free atom or molecule in VASP, in several spin states (r²SCAN), 4 runs (2 atoms): 265 to 1,300 s each on 16 vCPUs (AMD EPYC).", "a leg of a r²SCAN trajectory in VASP, 15 runs (66 atoms): 1,791 to 9,676 s each on 32 vCPUs (AMD EPYC, Intel Xeon).", "single points in VASP (r²SCAN, r²SCAN+rVV10, PBEsol, RPBE), 2 runs (64 to 66 atoms): 280 to 302 s each on 32 vCPUs (AMD EPYC).", "single points of a free atom or molecule in VASP, in several spin states (r²SCAN, r²SCAN+rVV10, PBEsol, RPBE) (2 atoms): 594 s on 16 vCPUs (AMD EPYC).", "r²SCAN single point in VASP, with Bader's charges by critic2 (66 atoms): 254 s on 32 vCPUs (AMD EPYC)."]}